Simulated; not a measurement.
{"formula": "Ca2AgGe2Si", "space_group": "Fmmm", "property": "optical response and colour of a metal", "method": {"name": "r²SCAN", "program": "dft", "known_error": "In our tests on 21 metals, its reflectance near 633 nm missed the measured one by 4 percentage points in the median, but by 19 to 28 in copper, TiN and AuAl₂, and in an earlier test by 38 in VN."}, "notes": ["The spectrum is that of independent particles, without local fields or spin–orbit coupling. The free electrons' damping isn't calculated, but taken as 0.1 eV. The transitions between bands are smeared by 0.1 eV, and their lifetimes, which would smooth peaks and dips, are left out.", "A reflectance is a flat surface's at normal incidence, and the colour is that of its mirror reflection in daylight. They and ε are means over polarisations. The film is free-standing and has that mean ε, and the sunlight is AM1.5G. The sphere is far smaller than the wavelength, and a value for a range is a mean over photon energy.", "The lowest plasmon is taken as the first energy at which ε₁ rises through zero with an ε₂ under 2, or under 5 if that zero is sharp. The strongest peak of energy loss can lie far higher. Over 8 eV ε₁ often grazes zero, so the plasmon can be many eV wide, and another zero could have counted. Its energy hasn't been tested against measurement."], "structure": {"cell": {"a": 8.443, "b": 8.658, "c": 14.649}, "sites": [["Ca", "8f", 0.25, 0.25, 0.25], ["Ca", "8h", 0, 0.2478, 0], ["Ag", "8i", 0, 0, 0.3293], ["Ge", "16n", 0.2552, 0, 0.417], ["Si", "8i", 0, 0, 0.1633]], "relaxed_in": "r²SCAN", "starting_structure": "a guess, made by putting other elements into a known structure and scaling its cell"}, "values": {"unscreened_plasma_energy_of_free_electrons_eV": 1.99, "least_unscreened_plasma_energy_over_polarisations_eV": 1.57, "polarisation_of_plasmon_and_onset": "along a", "lowest_plasmon_eV": 13.28, "interband_onset_eV": null, "reflectance_percent": {"450 nm": 49, "550 nm": 46, "633 nm": 41, "650 nm": 41}, "permittivity_at_633_nm": {"ε1": 17, "ε2": 14}, "interband_ε2": {"0.5 eV": 13, "0.75 eV": 20, "1 eV": 17, "1.25 eV": 11, "1.5 eV": 7.7, "2 eV": 14, "3 eV": 14, "5 eV": 7.1}, "colour_CIELAB": {"L*": 73, "a*": -3, "b*": -3, "C*": 5}, "sunlight_absorbed_by_an_opaque_piece_percent": 56, "daylight_through_a_10_nm_film_percent": 21, "width_of_hyperbolic_range_eV": 0.0, "absorption_of_a_small_sphere_in_water_um2_per_um3": {"400 to 700 nm": 10, "700 to 1350 nm": 5.8}, "mean_interband_ε2_from_800_to_2500_nm": 14}, "ground_state": {"method": "r²SCAN", "program": "dft", "energy_above_hull_meV_per_atom": 3, "magnetic_order": "none"}, "notes_on_the_results": {"notes": ["The free electrons' plasma energy is 1.99 eV (2.3 along a, 1.6 along b and 2.0 along c). The plasmon is given for light polarised along a, where the crystal conducts best. That polarisation's ε₁ first rises through zero at 0.45 eV, but with an ε₂ of 11 that is too damped to count as a plasmon. The lowest zero that is sharp, or has little loss, is the plasmon at 13.28 eV.", "Up to 8 eV, the mean ε₂ of the transitions between bands has local peaks of 23 at 0.8 eV and 22 at 2.4 eV. For light polarised along a, the ε₂ of the transitions between bands is already over 1 at 0.3 eV, the lowest energy that is looked at, so no onset is given. A clear window, in which it stays under 1 just above the plasmon, is looked for only where the plasmon lies under 5 eV.", "At 633 nm, by axis, ε is 23 + 17i along a, 4.9 + 5.3i along b and 22 + 18i along c. Depending on the polarisation, it reflects 49% along a, 25% along b and 49% along c, a contrast of 24 points.", "Between 0.5 and 5 eV, a small sphere of it in water absorbs with its most prominent peak at 1.32 eV, where its cross-section for each volume is 6.9 μm² per μm³ and ε is 1.2 + 10i for the polarisation that absorbs most. By 5 eV that cross-section has risen further, to 68. The sphere's plasmon needs ε₁ near −3.5 and a small ε₂.", "From 2.60 eV to 6.43 eV, ε₁ is negative for one polarisation and positive for another, and that is the widest of several such stretches. But to count as hyperbolic it has to be larger in size than ε₂ in both, and no such range is 0.05 eV wide. Within that stretch it comes nearest at 4.15 eV, where ε is −4.3 + 11i along a, 3.6 + 9.4i along b and −3.4 + 11i along c."]}, "run_times": {"this_property": ["r²SCAN single point with independent-particle optics (12 atoms, 200 k-points, 100-point k-mesh for the optics, 168 bands, k·p interpolation between the k-points): 1.9 min on 4 vCPUs (Intel Xeon)."]}}